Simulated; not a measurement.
{"formula": "PbTa2V2O11", "space_group": "R-3m", "property": "spin–orbit splittings at the band edges", "method": {"name": "r²SCAN with spin–orbit coupling", "program": "dft", "known_error": "In our tests on 11 semiconductors with no atom heavier than tellurium, r²SCAN's split-off energies were typically 5% under the measured ones (in Carrier and Wei, arXiv:cond-mat/0403409), while its gaps are usually too narrow, and its spin splittings have had only one test against measurement (Sakano et al., arXiv:1205.3005)."}, "notes": ["The bands, and so the gap, were made self-consistent with spin–orbit coupling, with no atom moved.", "The crystal has an inversion, which with time reversal keeps every level twofold, so no band's spins are split.", "Coordinates of k are in the reciprocal axes of the conventional cell.", "The remaining notes are on the crystal's structure and ground state.", "In our tests on thirteen oxides of pentavalent V, the gap in r²SCAN was from 13% narrower than the measured one to 30% wider, and more often wider.", "With spin–orbit coupling a gap in r²SCAN is usually too narrow, so it needn't be nearer the real one than the gap without."], "values": {"r²SCAN_gap_without_the_coupling_eV": 3.1, "r²SCAN_gap_with_the_coupling_eV": 2.99, "valence_top_at": "zone-boundary point k = (0, 0, 1.5)", "conduction_bottom_at": "Γ", "valence_spin_splitting_meV": 0, "valence_spin_splitting_coefficient_α_eV_Å": 0, "conduction_spin_splitting_meV": 0, "conduction_spin_splitting_coefficient_α_eV_Å": 0}, "measured": ["Measured on PbTa2V2O11 (Cm): band gap 2.24 eV (powder, UV-vis diffuse reflectance)."], "structure": {"cell": {"a": 5.558, "c": 27.06}, "sites": [["Pb", "3a", 0, 0, 0], ["Ta", "6c", 0, 0, 0.1292], ["V", "6c", 0, 0, 0.3933], ["O", "6c", 0, 0, 0.3331], ["O", "9d", 0.5, 0, 0.5], ["O", "18h", 0.1609, 0.8391, 0.0793]], "relaxed_in": "r²SCAN", "starting_structure": "a calculated one from the Open Quantum Materials Database"}, "ground_state": {"method": "r²SCAN", "program": "dft", "energy_above_hull_meV_per_atom": 12, "magnetic_order": "none"}, "notes_on_the_results": {"notes": ["Without the coupling, neither edge is a threefold level that lies clear of the other bands, so no split-off energy is given."]}, "run_times": {"this_property": ["r²SCAN+SOC single point with band energies (16 atoms, 32 k-points, with a search for the band edges over many further k-points): 9 s on 16 vCPUs (AMD EPYC)."]}}